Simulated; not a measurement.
{"formula": "KBaAs", "space_group": "P6_3/mmc", "property": "band gap", "method": {"name": "HSE06, without phonons or spin–orbit coupling, but for the values that name the coupling", "program": "dft", "known_error": "In our tests on 150 semiconductors to which it gave 1 to 4 eV, HSE06 missed the measured gap by 0.3 eV on average, and was up to about 1 eV too narrow in ionic ones."}, "caution": "The crystal's structure or ground state is in some doubt; see the notes after the results.", "structure": {"cell": {"a": 5.668, "c": 7.064}, "sites": [["K", "2a", 0, 0, 0], ["Ba", "2c", "1/3", "2/3", 0.25], ["As", "2d", "1/3", "2/3", 0.75]], "relaxed_in": "r²SCAN+rVV10", "starting_structure": "a calculated one from the Open Quantum Materials Database"}, "values": {"band_gap_eV": 1.11, "gap_type": "indirect", "valence_top_at": "Γ", "conduction_bottom_at": "K", "least_direct_gap_eV": 1.21, "least_direct_gap_at": "Γ", "band_gap_with_spin_orbit_eV": 1.1}, "ground_state": {"method": "r²SCAN+rVV10", "program": "dft", "energy_above_hull_meV_per_atom": 0, "band_gap_eV": 0.89, "magnetic_order": "none"}, "notes_on_the_results": {"notes": ["The gap with spin–orbit coupling is HSE06's, less the 0.01 eV that the coupling takes from the gap in r²SCAN on this structure.", "The remaining notes are on the crystal's structure and ground state.", "The crystal's relaxation moved far from the starting structure.", "The crystal's relaxation began in space group Pnma with 12 atoms in the primitive cell, and ended within 0.03 Å of the higher symmetry of space group P6_3/mmc."]}, "run_times": {"this_property": ["HSE06 single point with band energies (6 atoms, 100 k-points, bands at 1 k-point): 21 s on 16 vCPUs (Intel Xeon).", "r²SCAN single point, 2 runs (6 atoms): 10 s (294 k-points) and 11 s (4×4×4 k-mesh) on 4 vCPUs (Intel Xeon).", "r²SCAN single point with band energies, 2 runs (6 atoms, 4×4×4 k-mesh): 9 s (bands at 12 k-points) and 14 s (bands at 49 k-points) on 4 vCPUs (Intel Xeon).", "r²SCAN+SOC single point with band energies (6 atoms, 4×4×4 k-mesh, with a search for the band edges over many further k-points): 8 s on 16 vCPUs (Intel Xeon).", "Together these used 11 vCPU-minutes.", "Of these, the runs added for a study of the band edges with spin–orbit coupling (methods run: r²SCAN, r²SCAN+SOC) used 5.1 vCPU-minutes.", "A calculation may also rest on runs that weren't added for it."]}}